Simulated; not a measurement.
{"formula": "MgMn2Ni9", "space_group": "P4/mmm", "property": "electric field gradients and quadrupole couplings", "method": {"name": "r²SCAN", "program": "our DFT code", "known_error": "In our tests on 74 crystals, none a known magnet or with a U, 83 quadrupole couplings lay typically 10% from the measured ones, but small ones can be far off, and in four salts with nearly degenerate d orbitals Fe's Mössbauer splittings were mostly 1.6 to 3 times too large."}, "notes": ["The gradients are for atoms at rest. Vzz is the tensor's principal value of largest size. A coupling is the size of eQVzz/h, for the isotope's tabulated quadrupole moment Q (Stone, IAEA, INDC(NDS)-0833, 2021). A site's number counts its element's sites in the structure's order.", "The gradient at Ni1, Ni2, Ni3 and Ni4 is less sure than the known error says. In our repeats of gradients over 0.3 × 10²¹ V/m² that passed our other checks, our DFT code's and VASP's sizes differed by over a quarter at 17 of 48 sites of Ni and 12 of 44 of Ir, against 4% of all others.", "The gradients are those of the magnetic state, whose order, uneven filling of the orbitals or slight distortion can give a site a gradient or an asymmetry that the structure's symmetry forbids. Where it makes a site's atoms differ, the largest is given. An NQR line leaves out the hyperfine field of that order, which would split it.", "The remaining notes are on the crystal's structure and ground state.", "r²SCAN can give a metal moments that are too large, or that the real one lacks, and can choose the wrong order."], "caution": "Some of these results are doubtful; see the notes after them.", "values": {"sites": {"Mg": {"Vzz_1e21_V_per_m2": 0.07, "asymmetry": 0.0, "isotope": "25Mg", "quadrupole_coupling_size_MHz": 0.341, "highest_NQR_line_MHz": 0.102}, "Mn": {"Vzz_1e21_V_per_m2": -0.22, "asymmetry": 0.0, "Vzz_axis": "along c", "isotope": "55Mn", "quadrupole_coupling_size_MHz": 1.73, "highest_NQR_line_MHz": 0.519}, "Ni1": {"Vzz_1e21_V_per_m2": 0.04, "asymmetry": 0.0, "isotope": "61Ni", "quadrupole_coupling_size_MHz": 0.164, "highest_NQR_line_MHz": 0.082}, "Ni2": {"Vzz_1e21_V_per_m2": 1.21, "asymmetry": 0.26, "isotope": "61Ni", "quadrupole_coupling_size_MHz": 4.76, "highest_NQR_line_MHz": 2.4}, "Ni3": {"Vzz_1e21_V_per_m2": 0.94, "asymmetry": 0.0, "isotope": "61Ni", "quadrupole_coupling_size_MHz": 3.67, "highest_NQR_line_MHz": 1.83}, "Ni4": {"Vzz_1e21_V_per_m2": 0.3, "asymmetry": 0.68, "isotope": "61Ni", "quadrupole_coupling_size_MHz": 1.16, "highest_NQR_line_MHz": 0.624}}}, "structure": {"cell": {"a": 3.569, "c": 10.67}, "sites": [["Mg", "1a", 0, 0, 0], ["Mn", "2g", 0, 0, 0.3347], ["Ni", "1c", 0.5, 0.5, 0], ["Ni", "2e", 0, 0.5, 0.5], ["Ni", "2h", 0.5, 0.5, 0.3352], ["Ni", "4i", 0, 0.5, 0.1717]], "relaxed_in": "r²SCAN", "starting_structure": "a calculated one from the Alexandria database"}, "ground_state": {"method": "r²SCAN", "program": "our DFT code", "energy_above_hull_meV_per_atom": 38, "magnetic_order": "ferromagnetic"}, "notes_on_the_results": {"notes": ["By Löwdin's projections, Mn's d orbitals hold 5.72 electrons, and dxy + dx²−y² − (dxz + dyz)/2 − dz² is −0.01, with z along the axis of Vzz. These counts move charge from anions to cations, so they compare only between sites with like neighbours, and to about 0.03 electron. A positive imbalance makes Vzz more positive, but uneven p orbitals, which aren't counted, often outweigh it.", "At Mg, Ni1, Ni2, Ni3 and Ni4, a coarser mesh of k-points may change the gradient by up to a quarter, or by 0.04 × 10²¹ V/m² where it is small."]}, "run_times": {"this_property": ["Our DFT code, r²SCAN single point with electric field gradients, 2 runs (12 atoms, spin-polarised): 45 s (1,296 k-points) and 48 s (726 k-points) on 16 vCPUs (AMD EPYC).", "Our DFT code, r²SCAN single point (12 atoms, 726 k-points, spin-polarised): 49 s on 16 vCPUs (AMD EPYC).", "Together these used 38 vCPU-minutes."]}}